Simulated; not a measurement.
{"material": "amorphous Ta₅₂Ba₁₉Ti₁₇Nb₁₂ oxide", "nominal_atomic_percent": {"Ba": 6.07, "Nb": 3.83, "O": 68.05, "Ta": 16.61, "Ti": 5.43}, "how_its_cells_were_made": "The learned potential PET-MAD-S 1.6 cooled 6 melts of about 98 atoms (starting temperature 3800 to 4300 K) at 83 to 95 K/ps, with its pressure corrected to DFT's, to 45% of their starting temperature, and then to 300 K in a few ps. VASP, in r²SCAN+rVV10 without spin, then relaxed each glass's atoms and volume at 0 K. Springs kept the hot anions from pairing. So fast a quench leaves more disorder than a real glass has, and the composition may really crystallise or unmix.", "cell": "Number 1 of 6. One cell's values scatter about the glass's.", "atoms_in_the_cell": {"Ba": 6, "Nb": 4, "O": 66, "Ta": 16, "Ti": 5}, "structure": {"method": "A learned potential's quench, last relaxed in r²SCAN+rVV10 by our DFT code.", "cubic_cell_side_angstrom": 11.333, "positions_angstrom": {"Ba": [[8.92, 1.15, 11.16], [6.91, 9.37, 2.52], [3.29, 2.01, 8.08], [3.59, 6.52, 9.15], [2.4, 7.05, 1.87], [9.56, 6.29, 2.99]], "Nb": [[0.09, 7.44, 9.47], [8.09, 4.55, 7.66], [7.13, 10.48, 6.3], [0.03, 10.96, 8.76]], "O": [[10.09, 1.06, 8.69], [3.21, 3.1, 5.57], [4.8, 5.41, 5.82], [11.1, 5.7, 1.08], [6.46, 11.03, 8.01], [9.94, 2.27, 4.94], [9.67, 8.8, 2.96], [0.93, 1.49, 6.0], [0.4, 0.29, 10.57], [9.8, 5.59, 7.36], [0.84, 10.6, 4.04], [6.03, 6.0, 10.49], [5.1, 7.62, 1.41], [0.87, 5.39, 5.78], [4.42, 10.62, 2.13], [1.7, 11.23, 8.1], [6.56, 5.59, 3.03], [10.81, 9.2, 9.0], [7.58, 5.42, 5.94], [10.82, 11.07, 6.79], [0.02, 3.21, 7.59], [8.52, 0.67, 6.19], [4.59, 8.83, 9.01], [0.6, 0.63, 2.03], [2.77, 1.01, 3.69], [2.84, 7.22, 5.79], [10.16, 7.32, 5.55], [0.82, 7.0, 7.8], [2.79, 0.38, 0.82], [6.29, 4.03, 8.11], [4.36, 5.0, 1.29], [4.49, 0.14, 10.06], [5.01, 7.55, 4.27], [6.83, 3.96, 0.76], [7.26, 8.73, 9.83], [7.65, 6.75, 8.12], [7.04, 11.24, 4.46], [1.51, 7.67, 10.51], [2.13, 5.09, 11.27], [5.61, 9.52, 5.83], [3.08, 9.21, 3.63], [6.61, 1.02, 1.57], [9.66, 7.13, 10.23], [6.21, 10.35, 0.1], [4.69, 2.29, 0.83], [4.46, 3.91, 10.01], [8.3, 9.1, 6.78], [9.83, 10.28, 0.67], [0.75, 7.35, 3.76], [7.77, 6.89, 0.8], [11.09, 2.85, 0.3], [9.43, 0.25, 3.01], [2.28, 2.95, 1.8], [2.44, 4.72, 7.6], [7.53, 7.54, 4.8], [3.15, 10.44, 5.95], [4.93, 2.95, 3.35], [8.18, 4.73, 9.69], [0.86, 9.11, 6.27], [1.18, 9.51, 1.74], [2.28, 2.48, 10.5], [2.65, 4.79, 3.83], [8.83, 2.97, 7.28], [0.11, 5.3, 9.52], [6.78, 2.06, 10.08], [7.67, 2.68, 3.35]], "Ta": [[1.14, 1.49, 0.45], [10.67, 10.15, 2.25], [2.4, 10.76, 2.59], [6.43, 3.81, 10.04], [7.81, 6.99, 10.12], [6.01, 6.09, 1.21], [5.76, 10.05, 9.52], [3.14, 2.88, 3.65], [0.78, 7.4, 5.55], [8.5, 1.23, 4.24], [4.89, 0.35, 0.63], [10.39, 1.7, 6.73], [2.96, 5.05, 5.76], [8.52, 7.21, 6.4], [3.39, 3.69, 0.27], [1.32, 10.94, 5.83]], "Ti": [[6.31, 2.73, 2.08], [6.11, 6.22, 4.69], [0.32, 4.62, 11.23], [3.88, 8.81, 5.18], [0.33, 4.95, 7.6]]}}, "density": {"method": "The volume that VASP's r²SCAN+rVV10 gave after the learned potential's quench.", "known_error": "It was 4% from the measured density (root mean square) in 45 oxide glasses and dense films.", "g_per_cm3": 6.14}, "thermal_conductivity": {"method": "Calculated by the harmonic theory of Allen and Feldman, in r²SCAN+rVV10 without spin, by our plane-wave PAW DFT code. That relaxed the cell's atoms again at its volume, to 0.003 eV/Å, and found its force constants by perturbation theory, at 500 eV and Γ. They were interpolated to 4×4×4 wavevectors, with the long-ranged forces of the Born charges. A mode's diffusivity sums its couplings to the others by the heat flux, and we gave that sum's delta function a Gaussian's standard deviation of 1.1 meV, which is four spacings of the lower half of the modes. The modes have Bose–Einstein statistics, and the structure is frozen at every temperature. Anharmonicity, the long free paths of sound waves, any electrons' heat and a film's interfaces are left out.", "known_error": "It usually reads low, and it failed its check on films. For about 55 bulk oxide glasses at room temperature, it gave a median 0.8 of the measured value, and 0.65 to 1.1 for eight in ten. About a quarter of those were measured as diffusivities, which we multiplied by our own heat capacities. For 19 oxide and nitride films the median was 0.8 too, but that range was 0.5 to 1.6, and it predicted the changes between one laboratory's films no better than assuming none. In–Zn and In–Ga–Zn oxides read 0.45 to 0.75, and no oxide of Hf or Zr could be checked. Other temperatures are nearly unchecked, and the cold values can be much lower still, as Si₃N₄'s was at 100 K.", "cautions": ["Some of these results are doubtful; see the notes after them."], "at_300_k_w_per_m_k": 0.569, "along_x_y_and_z_at_300_k_w_per_m_k": [0.569, 0.578, 0.558], "by_temperature_w_per_m_k": {"100 K": 0.293, "150 K": 0.392, "200 K": 0.467, "250 K": 0.525, "300 K": 0.569, "400 K": 0.627, "500 K": 0.661, "600 K": 0.682}, "notes_on_the_results": {"cautions": ["In this cell, some interpolated modes away from Γ are imaginary, and are left out."]}}, "dielectric_response": {"method": "Perturbation theory in r²SCAN+rVV10 by our DFT code, on a shifted 2×2×2 mesh, with the ions' part from the harmonic modes at Γ. One soft mode can dominate that part in a cell.", "known_error": "These weren't themselves checked against measurements. In 356 oxide cells both constants were a median 2% above those of a method in VASP, whose static constant erred by about 25% against measured oxides. That one was 1.6 to 1.8 times too high for five of nine films with much La or Zr, and only 0.4 to 0.6 of the four highest measured constants, those of Nb₂O₅, SrTa₂O₆, LaLuO₃ and a bismuth borate.", "electronic_dielectric_constant": 4.02, "static_dielectric_constant": 19.0, "mean_born_charges_e": {"Ba": 2.92, "Nb": 5.59, "O": -2.37, "Ta": 5.76, "Ti": 4.9}}, "run_times": ["r²SCAN+rVV10 relaxation, perturbation theory with a field and Allen–Feldman sums in our DFT code (97 atoms): 695 s on 16 vCPUs (AMD EPYC)."]}